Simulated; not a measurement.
{"formula": "Ca2Cu2Sn", "space_group": "C2/c", "property": "relaxed structure and formation energy", "method": {"name": "r²SCAN", "program": "dft", "known_error": "On alloys and other crystals with few anions or none in our tests, it missed measured formation enthalpies by 0.05 eV per atom and volumes by 1.5% on average. Its competing phases and elements may have used any of our builds. Put on one zero, their energies agreed within 0.13 meV per atom in nine of ten, but about one magnetic run in fifty ended in another state."}, "notes": ["A learned potential took the relaxation's first steps, and DFT finished it. No distortion of lower symmetry was looked for, except any that an order of spins or orbitals brings, so the crystal may be unstable against one.", "The values with spin–orbit coupling rest on a further run, with no atom moved. All the others leave it out.", "The hull is built from a list of measured and predicted phases of these elements, in the same method. Most of those were relaxed by a learned potential and then loosely by DFT, which in a few left the potential's cell as it was.", "In our tests the cohesive energies of 22 transition metals missed by 0.4 eV per atom on average, and a compound carries its elements' errors in proportion.", "The states at the Fermi level are averaged over about 0.1 eV.", "The formation energy is relative to fcc Ca, fcc Cu and grey Sn.", "Our list of phases has no other structure of this formula, so none was compared.", "r²SCAN puts grey tin, the reference for Sn, about 0.1 eV per atom too far below white tin, the metal (against the real difference in Mehl et al., arXiv:2010.07168). So a metal's formation energy can be about 0.1 eV too high for each Sn atom, as our fit to measured intermetallics also finds, with a wide scatter. That changes its energy above the hull only where elemental Sn is a competing phase."], "structure": {"cell": {"a": 9.815, "b": 5.626, "c": 8.166, "beta": 104.07}, "sites": [["Ca", "8f", 0.1502, 0.1439, 0.1501], ["Cu", "8f", 0.1412, 0.3576, 0.4982], ["Sn", "4e", 0, 0.6527, 0.25]], "relaxed_in": "r²SCAN", "before_relaxation": {"source": "a calculated one from the Alexandria database", "space_group": "C2/c", "cell": {"a": 9.902, "b": 5.679, "c": 8.215, "beta": 104.14}, "sites": [["Ca", "8f", 0.1503, 0.1435, 0.1503], ["Cu", "8f", 0.14, 0.359, 0.4977], ["Sn", "4e", 0, 0.6559, 0.25]]}}, "values": {"formation_energy_eV_per_atom": -0.39, "energy_above_hull_meV_per_atom": 69, "cohesive_energy_eV_per_atom": 3.43, "band_gap_eV": 0.0, "states_at_fermi_level_per_eV_per_atom": 0.25, "unenhanced_sommerfeld_coefficient_mJ_per_K2_per_mol_of_atoms": 0.58, "density_g_per_cm3": 4.95, "volume_Å3_per_atom": 21.87, "magnetic_order": "none", "formation_energy_with_spin_orbit_eV_per_atom": -0.39, "band_gap_with_spin_orbit_eV": 0.0, "states_at_fermi_level_with_spin_orbit_per_eV_per_atom": 0.25, "dimensions_of_bonding": 3, "is_polar": false, "nearest_neighbours_Å": {"Cu–Cu": 2.45, "Cu–Sn": 2.72, "Ca–Cu": 3.06}, "neighbours": {"Ca": "6 Cu at 3.06 to 3.11 Å, 4 Sn (2 at 3.33, 1 at 3.41 and 1 at 3.44 Å) and 5 Ca at 3.59 to 3.72 Å", "Cu": "1 Cu at 2.45 Å, 2 Sn at 2.72 and 2.75 Å and 6 Ca at 3.06 to 3.11 Å", "Sn": "4 Cu (2 at 2.72 and 2 at 2.75 Å) and 8 Ca (4 at 3.33, 2 at 3.41 and 2 at 3.44 Å) [distorted icosahedron]"}, "lowest_mixture_of_other_formulas": [{"formula": "Ca2Sn", "space_group": "Pnma", "share_of_atoms": 0.6, "formation_energy_eV_per_atom": -0.766, "structure_is_from": "the Materials Project"}, {"formula": "Cu", "share_of_atoms": 0.4}], "energy_above_that_mixture_meV_per_atom": 69}, "notes_on_the_results": {"notes": ["The relaxed crystal is itself among the listed phases, one from Alexandria.", "No lower state came from starting with parallel spins.", "It has no gap, as the valence and conduction bands overlap, by at least 0.58 eV.", "With spin–orbit coupling it has no gap, as the valence and conduction bands overlap by at least 0.57 eV. Without it there is none, as they overlap by at least 0.58 eV. The two overlaps come from different k-points, so a change in them needn't all be the coupling's."]}, "run_times": {"relaxation_and_ground_state": ["The learned potential PET-MAD, first guess at the structure, which DFT may not use (10 atoms): 10 s on 4 vCPUs (AMD EPYC).", "r²SCAN single point, 2 runs (10 atoms): 19 s (192 k-points, light settings) and 21 s (48 k-points, spin-polarised) on 4 vCPUs (AMD EPYC).", "r²SCAN single point, 3 runs (10 atoms): from 11 s to 13 s (both of those: 192 k-points, spin-polarised, light settings) on 16 vCPUs (AMD EPYC), summing to 35 s.", "r²SCAN relaxation (10 atoms, 192 k-points, 4 steps): 13 s on 16 vCPUs (AMD EPYC).", "r²SCAN single point with band energies, 2 runs (10 atoms, 200 k-points): 11 s (bands at 34 k-points) and 30 s (bands at 297 k-points) on 16 vCPUs (AMD EPYC).", "r²SCAN single point with band energies (10 atoms, 200 k-points, bands at 15 k-points): 20 s on 4 vCPUs (AMD EPYC).", "r²SCAN single point with density of states (10 atoms, 90 k-points, 720-point k-mesh for the density of states): 19 s on 16 vCPUs (AMD EPYC).", "r²SCAN+SOC single point with density of states (10 atoms, 90 k-points, 720-point k-mesh for the density of states): 51 s on 16 vCPUs (AMD EPYC).", "r²SCAN+SOC single point with band energies (10 atoms, 90 k-points, bands at 13 k-points): 17 s on 16 vCPUs (AMD EPYC).", "Together these used 52 vCPU-minutes."]}}